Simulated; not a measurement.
{"formula": "BaCa2CdBr8", "space_group": "P2/m", "property": "band gap", "method": {"name": "HSE06, without phonons or spin–orbit coupling, but for the values that name the coupling", "program": "dft"}, "values": {"band_gap_eV": 4.37, "gap_type": "direct", "valence_top_at": "Γ", "conduction_bottom_at": "Γ", "least_direct_gap_eV": 4.37, "band_gap_with_spin_orbit_eV": 4.28}, "structure": {"cell": {"a": 6.621, "b": 8.826, "c": 6.898, "beta": 90.74}, "sites": [["Ba", "1a", 0, 0, 0], ["Ca", "2l", 0.5, 0.2625, 0.5], ["Cd", "1b", 0, 0.5, 0], ["Br", "2m", 0.2663, 0, 0.6235], ["Br", "2n", 0.2476, 0.5, 0.6601], ["Br", "4o", 0.2526, 0.2813, 0.1531]], "relaxed_in": "r²SCAN+rVV10", "starting_structure": "a calculated one from the Alexandria database"}, "ground_state": {"method": "r²SCAN+rVV10", "program": "dft", "energy_above_hull_meV_per_atom": 69, "band_gap_eV": 3.68, "magnetic_order": "none"}, "notes_on_the_results": {"notes": ["The gap with spin–orbit coupling is HSE06's, less the 0.09 eV that the coupling takes from the gap in r²SCAN on this structure."], "on_the_method": {"known_error": "In our tests on ten ionic halides to which it gave 4 to 6 eV, HSE06 was 1.1 to 2.6 eV narrower than the measured band gap."}}, "run_times": {"this_property": ["HSE06 single point with band energies (12 atoms, 16 k-points, bands at 6 k-points): 20 s on 16 vCPUs (Intel Xeon).", "r²SCAN single point, 2 runs (12 atoms): 15 s (24 k-points) and 33 s (96 k-points) on 4 vCPUs (Intel Xeon).", "r²SCAN single point with band energies (12 atoms, 24 k-points, bands at 68 k-points): 5 s on 16 vCPUs (AMD EPYC).", "r²SCAN single point with band energies (12 atoms, 24 k-points, bands at 27 k-points): 27 s on 4 vCPUs (Intel Xeon).", "r²SCAN+SOC single point with band energies (12 atoms, 24 k-points, with a search for the band edges over many further k-points): 8 s on 16 vCPUs (AMD EPYC).", "Together these used 14 vCPU-minutes.", "Of these, the runs added for a study of the band edges with spin–orbit coupling (methods run: r²SCAN, r²SCAN+SOC) used 8.5 vCPU-minutes.", "A calculation may also rest on runs that weren't added for it."]}}